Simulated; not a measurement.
{"formula": "Na4SiO4", "space_group": "P-1", "property": "Bader charges", "method": {"name": "r²SCAN, with Bader's analysis of the density", "program": "our DFT code", "known_error": "In our tests on over 100 crystals, our DFT code's and VASP's mean charges of an element differed by 0.01 e in the median, and by about 0.3 e at most, in perchlorates, where our DFT code's match a calculation with all the electrons."}, "notes": ["A Bader charge is not an oxidation state: in a salt it's usually smaller, and in an alloy it also counts how the atoms share the space.", "Our own script averages the atoms' charges, and gives any maximum of the density on a bond between two like atoms of a non-metal or metalloid to those atoms.", "The remaining notes are on the crystal's structure and ground state.", "The gap in r²SCAN is typically 20 to 30% too narrow, by our tests."], "structure": {"cell": {"a": 5.554, "b": 5.561, "c": 8.387, "alpha": 71.81, "beta": 80.85, "gamma": 67.52}, "sites": [["Na", "2i", 0.2315, 0.4825, 0.0622], ["Na", "2i", 0.2362, 0.597, 0.67], ["Na", "2i", 0.2566, 0.2357, 0.4814], ["Na", "2i", 0.2665, 0.0457, 0.8901], ["Si", "2i", 0.2242, 0.843, 0.252], ["O", "2i", 0.0419, 0.15, 0.1479], ["O", "2i", 0.0414, 0.6534, 0.3061], ["O", "2i", 0.3537, 0.8466, 0.4129], ["O", "2i", 0.4638, 0.7089, 0.1255]], "relaxed_in": "r²SCAN", "starting_structure": "a calculated one from the Materials Project"}, "values": {"mean_charges_e": {"Na": 0.86, "Si": 3.28, "O": -1.68}, "mean_basin_volumes_Å3": {"Na": 8.7, "Si": 2.9, "O": 18.9}}, "ground_state": {"method": "r²SCAN", "program": "our DFT code", "energy_above_hull_meV_per_atom": 0, "magnetic_order": "none"}, "run_times": {"this_property": ["Our DFT code, r²SCAN single point with Bader charges (18 atoms, 196 k-points): 11 s on 16 vCPUs (AMD EPYC)."]}}